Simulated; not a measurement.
{"property": "formation energy and charge levels of a defect in a 2D semiconductor or insulator", "host": "monolayer MoS₂ (2H)", "formula": "MoS2", "defect": "Zn on a site of Mo beside a vacancy on a site of S", "symbol": "Zn_Mo–v_S", "series": ["Atoms on a site of Mo, beside a vacancy on a site of S, in monolayer MoS₂, with what is put in changing", "Monolayers with Zn on the site of a cation beside a vacancy on the site of an anion, with the host changing"], "method": "Plane-wave PAW DFT in our DFT code, on a free-standing monolayer that repeats only in its plane, with no symmetry and no vibrations. r²SCAN+rVV10 made 81 rough relaxations in a cell of 48 sites at one k-point, from different sites, remade bonds, random moves and net spins, and from the lowest neutral shapes among 120 relaxations in a learned potential. The search had no starts from the learned potential PET-MAD. In 3,051 other cases its starts gave a neutral form over 0.1 eV (4% of a typical gap) below the other first starts' in 1.0%, and such a form of another defect in 2.4%. That test covered only neutral states. r²SCAN+rVV10 relaxed the lowest few at each charge in the main cell of 108 sites at Γ, and HSE06, which has no dispersion here, relaxed the lowest few of those, and each charge's shape at the next. r²SCAN+rVV10 also tried HSE06's lowest. rev-vdW-DF2 relaxed only r²SCAN+rVV10's lowest, or failing that HSE06's. Each of these three functionals has its own lattice, which is held. Forces were brought under 0.025 eV/Å. The charges from −2 to +2 were tried. The screened hybrid is a single point on HSE06's structure. It is r²SCAN with a share of exact exchange that follows the sheet's calculated screening, from 6% at short range to 100% at long range. Spin–orbit coupling is only in the values that name it, which are single points with any moment along the normal. Each listed charge's lowest state in the main cell was tested by our DFT code's search for lower electronic states. A charged cell is corrected to a lone defect by our own form of the dielectric-slab correction (after Komsa and others, Phys. Rev. X 4, 031044), with r²SCAN+rVV10's static polarisabilities and the far atoms' potentials.", "lab_check_and_known_error": "This kind missed its lab check for levels, sites and ionisation energies, and passed it for the type of doping. The levels were measured by tunnelling in Mo and W dichalcogenides on substrates, while these sheets are free, and are themselves uncertain by 0.1 to 0.35 eV. With spin–orbit shifts added, HSE06's one-electron levels missed 21 measured depths by 0.30 eV on average (14% of the gap, against a mark of 10%), mostly by being shallower, and ordered 87% of clearly different pairs rightly. Its charge transition levels missed 12 by 0.29 eV (15%), the screened hybrid's by 0.27 (14%), and both ordered only 55% rightly. HSE06 had the measured type of doping in 24 of 26 cases, and the site, shape or spin in 10 of 14, some of them measured on thicker crystals, and two hosts' ionisation energies missed by 3% on average. Before doubtful measurements were set aside those were 25 of 29, 10 of 15 and, for three hosts, 6%. No formation energy was checked against a measurement. In r²SCAN+rVV10, and mostly in Mo and W dichalcogenides, a cell about twice as large moved formation energies and levels by 0.02 eV on average (under 1% of the mean energy or gap), though a shallow carrier's can move by 0.2. In that functional VASP repeated 49 formation energies to 0.02 eV on average (0.7% of their mean size), and 99 levels to under 0.01 eV (0.3% of the gap). In 59 cases from across this kind, a search with three times the starts found an HSE06 state that was over 0.1 eV lower (4% of a typical gap) at 10 of 195 charges, by up to 0.85 eV, though at none in a Mo or W dichalcogenide.", "definitions": "A defect counts as named while its guests stay near their sites and no other atom leaves its own by most of a bond. Other defects of the same atoms, such as swaps, weren't searched in full. Charge transition levels are thermodynamic, between the lowest shapes and spins found at each charge, and include the weakly screened energy of charging a sheet in vacuum. Of the band gaps, only the screened hybrid's and G₀W₀'s have that energy too, so a level just beyond another method's edge (a negative depth) can be inside a free sheet's gap. The screened hybrid's depths can be a few tenths of an eV too large, as its gap is mostly wider than G₀W₀'s and lacks spin–orbit coupling. A substrate or a dielectric would narrow the gap, and make donors and acceptors shallower. A carrier spreads over the cell if its mean weight on the outer half of the atoms is over 60% of that on all. A charge that is only such a carrier isn't counted, and a method that doesn't hold a charge has no value for its levels. A defect that is positive at mid-gap acts as a donor, and one that is negative as an acceptor, while a neutral one may still be a deep trap. There two charges are given where a level lies within 0.1 eV, and a neutral defect's spread carrier counts as given up. The screening length is 2π times the in-plane polarisability. One-electron levels are Kohn–Sham eigenvalues above that method's valence band, aligned by the far atoms with no charge correction. They're among the ten bands on either side of the last filled one, less those that spread over the cell. Without spin or spin–orbit coupling each holds two electrons. HSE06's solid reservoirs have r²SCAN+rVV10's cells, which are scaled to its own minimum unless they hold layers, chains or molecules. In a limit that is rich in one of the host's elements, the monolayer sets the other's, and no further compound is considered. A method in which the monolayer is unstable against its elements has no such limits. Heights count from the bent sheet, and nearest atoms are in Å from the defect's middle, with z along the normal. Moments are Hirshfeld's. A small v is a vacancy.", "notes": ["Zn_Mo–v_S(+1) has opposed moments in HSE06, which favours them, so it may be a broken-symmetry stand-in for the true spin state. Its largest moment is 0.7 μB there, and 0.3 in r²SCAN+rVV10.", "Zn_Mo–v_S(0) has another spin within 0.05 eV in HSE06, so its spin is undecided.", "Zn_Mo–v_S(-2) has opposed moments in HSE06, which favours them, so it may be a broken-symmetry stand-in for the true spin state. Its largest moment is 0.2 μB there, and 0.0 in r²SCAN+rVV10.", "In HSE06 the level to the charge +2 lies well inside the valence band, and isn't listed."], "host_values": {"lattice_constants_Å": {"HSE06": [3.15], "r²SCAN+rVV10": [3.172], "rev-vdW-DF2": [3.17]}, "bonds_in_HSE06_Å": {"Mo–S": [2.39]}, "band_gap_eV": {"HSE06": 2.22, "screened hybrid": 2.75, "r²SCAN+rVV10": 1.77, "rev-vdW-DF2": 1.73, "r²SCAN+rVV10 with spin–orbit coupling": 1.73, "G₀W₀ from r²SCAN, on HSE06's structure": 2.49}, "valence_band_from_the_vacuum_eV": {"HSE06": -6.38, "screened hybrid": -6.66, "r²SCAN+rVV10": -6.16, "rev-vdW-DF2": -6.16, "r²SCAN+rVV10 with spin–orbit coupling": -6.12}, "static_screening_length_in_r²SCAN+rVV10_Å": 42.2, "formation_energy_eV_per_formula_unit": {"HSE06": -2.92, "r²SCAN+rVV10": -2.78, "rev-vdW-DF2": -2.68}}, "formation_energy_when_neutral_eV": {"from hcp Zn, bcc Mo and α-S": {"HSE06": 6.99, "r²SCAN+rVV10": 6.68, "rev-vdW-DF2": 6.7}, "on the two limits": "They are lower bounds, since a guest's own compounds with the host's elements may form first, which can raise them by several eV.", "Mo-rich, with Zn from hcp Zn": {"HSE06": 5.53, "r²SCAN+rVV10": 5.29, "rev-vdW-DF2": 5.36}, "S-rich, with Zn from hcp Zn": {"HSE06": 4.07, "r²SCAN+rVV10": 3.91, "rev-vdW-DF2": 4.03}}, "energy_to_part_it_into_its_two_neutral_defects_eV": {"HSE06": 1.77, "r²SCAN+rVV10": 1.7, "rev-vdW-DF2": 1.57}, "charge_with_the_Fermi_level_at_mid_gap": {"HSE06": "0", "screened hybrid": "0", "r²SCAN+rVV10": "0", "rev-vdW-DF2": "0"}, "charges_stable_within_the_gap": {"HSE06": [1, 0, -1], "screened hybrid": [1, 0, -1, -2]}, "charge_transition_levels": [{"transition": "(+1/0)", "from_the_vacuum_eV": {"HSE06": -6.03, "screened hybrid": -6.07, "r²SCAN+rVV10": -6.1, "rev-vdW-DF2": -6.07, "r²SCAN+rVV10 with spin–orbit coupling": -6.1}, "above_the_valence_band_eV": {"HSE06": 0.35, "screened hybrid": 0.59, "r²SCAN+rVV10": 0.06, "rev-vdW-DF2": 0.09, "r²SCAN+rVV10 with spin–orbit coupling": 0.02}, "below_the_conduction_band_eV": {"HSE06": 1.88, "screened hybrid": 2.16, "r²SCAN+rVV10": 1.71, "rev-vdW-DF2": 1.64, "r²SCAN+rVV10 with spin–orbit coupling": 1.7}}, {"transition": "(0/-1)", "from_the_vacuum_eV": {"HSE06": -5.11, "screened hybrid": -5.08, "r²SCAN+rVV10": -5.09, "rev-vdW-DF2": -5.14, "r²SCAN+rVV10 with spin–orbit coupling": -5.09}, "above_the_valence_band_eV": {"HSE06": 1.26, "screened hybrid": 1.58, "r²SCAN+rVV10": 1.07, "rev-vdW-DF2": 1.02, "r²SCAN+rVV10 with spin–orbit coupling": 1.03}, "below_the_conduction_band_eV": {"HSE06": 0.96, "screened hybrid": 1.17, "r²SCAN+rVV10": 0.7, "rev-vdW-DF2": 0.71, "r²SCAN+rVV10 with spin–orbit coupling": 0.69}}, {"transition": "(-1/-2)", "from_the_vacuum_eV": {"HSE06": -4.08, "screened hybrid": -4.08, "r²SCAN+rVV10": -4.1, "rev-vdW-DF2": -4.17, "r²SCAN+rVV10 with spin–orbit coupling": -4.1}, "above_the_valence_band_eV": {"HSE06": 2.3, "screened hybrid": 2.58, "r²SCAN+rVV10": 2.06, "rev-vdW-DF2": 1.99, "r²SCAN+rVV10 with spin–orbit coupling": 2.03}, "below_the_conduction_band_eV": {"HSE06": -0.08, "screened hybrid": 0.17, "r²SCAN+rVV10": -0.29, "rev-vdW-DF2": -0.27, "r²SCAN+rVV10 with spin–orbit coupling": -0.3}}], "agreement_of_the_methods": "HSE06, r²SCAN+rVV10 and rev-vdW-DF2 agree on the sign of the formation energy from the elements, and span 0.31 eV, or 4% of the largest. HSE06, screened hybrid, r²SCAN+rVV10 and rev-vdW-DF2 agree on its charge at mid-gap. From the vacuum, the 4 functionals' (+1/0) levels span 0.07 eV, or 3% of HSE06's gap. From the vacuum, the 4 functionals' (0/-1) levels span 0.06 eV, or 3% of HSE06's gap. From the vacuum, the 4 functionals' (-1/-2) levels span 0.09 eV, or 4% of HSE06's gap.", "states": [{"charge": 1, "method": "HSE06", "net_spin_μB": 1, "structure": "One Zn lies 0.17 Å along the normal and 0.24 Å sideways from a site of Mo, with 5 S at 2.36 and 2.42 (×4) Å and 4 Mo at 3.01 (×2) and 3.24 (×2) Å. A site of S is empty, and around it Mo–Mo is 3.19 Å, against 3.15 Å in the perfect sheet. The two sites are 2.39 Å apart.", "largest_moments_μB": ["Mo 0.65", "Mo -0.62", "Mo 0.38", "Mo 0.33", "Mo 0.11", "Mo -0.08", "S 0.05"], "Bader_charges_e": ["Zn +0.91"], "one_electron_levels_in_the_gap_eV": {"HSE06": ["0.16: up, filled, 62% on Mo, 35% on S", "1.00: up, empty, 63% on Mo, 35% on S", "1.29: up, empty, 65% on Mo, 32% on S", "1.84: up, empty, 72% on Mo, 27% on S", "2.18: up, empty, 71% on Mo, 29% on S", "0.99: down, empty, 64% on Mo, 34% on S", "1.09: down, empty, 60% on Mo, 37% on S", "1.47: down, empty, 66% on Mo, 30% on S", "1.88: down, empty, 71% on Mo, 29% on S"], "r²SCAN+rVV10 with spin–orbit coupling": ["0.14 (×2): filled", "0.47 (×2): empty", "0.55: empty", "0.86: empty", "0.99: empty", "1.18: empty", "1.32: empty", "1.67: empty"]}, "charge_correction_eV": 0.74, "nearest_atoms": ["Zn 0.00 -1.03 -0.24", "S 0.00 1.01 -1.42", "S 1.63 -1.66 1.44", "S -1.63 -1.66 1.45", "S -1.75 -1.80 -1.71", "S 1.75 -1.79 -1.70", "Mo 1.60 2.06 -0.12", "Mo -1.59 2.08 -0.13", "Mo -1.62 -3.56 -0.07", "Mo 1.63 -3.55 -0.07", "S -3.06 1.04 1.45", "S 3.08 1.04 1.46", "S 1.56 3.75 1.53", "S -1.55 3.76 1.53", "Mo 3.22 -0.82 -0.09", "Mo -3.22 -0.83 -0.08", "S 0.00 -4.45 -1.59"], "next_states_found": [{"higher_by_eV": {"HSE06": 0.08}, "net_spin_μB": 3, "structure": "One Zn lies 0.17 Å along the normal and 0.27 Å sideways from a site of Mo, with 5 S at 2.37, 2.41 (×2) and 2.42 (×2) Å and 4 Mo at 2.99 (×2) and 3.24 (×2) Å. A site of S is empty, and around it Mo–Mo is 3.21 Å, against 3.15 Å in the perfect sheet. The two sites are 2.39 Å apart."}]}, {"charge": 0, "method": "HSE06", "net_spin_μB": 2, "structure": "One Zn lies 0.10 Å along the normal and 0.27 Å sideways from a site of Mo, with 5 S at 2.35, 2.39 (×2) and 2.43 (×2) Å and 4 Mo at 2.99 (×2) and 3.23 (×2) Å. A site of S is empty, and around it Mo–Mo is 3.15 Å, against 3.15 Å in the perfect sheet. The two sites are 2.38 Å apart.", "largest_moments_μB": ["Mo 0.37", "Mo 0.36", "Mo 0.34", "Mo 0.23", "Mo 0.14", "Mo 0.13", "S 0.07"], "Bader_charges_e": ["Zn +0.92"], "one_electron_levels_in_the_gap_eV": {"HSE06": ["0.02: up, filled, 67% on Mo, 32% on S", "0.30 (×2): up, filled, 62% on Mo, 35% on S", "1.48: up, empty, 64% on Mo, 33% on S", "1.90: up, empty, 76% on Mo, 23% on S", "0.04: down, filled, 86% on S, 8% on Mo, 7% on Zn", "0.30: down, filled, 67% on Mo, 32% on S", "1.21: down, empty, 64% on Mo, 35% on S", "1.27: down, empty, 58% on Mo, 39% on S", "1.69: down, empty, 67% on Mo, 29% on S", "2.06: down, empty, 72% on Mo, 27% on S"], "r²SCAN+rVV10 with spin–orbit coupling": ["0.04: filled", "0.10: filled", "0.23: filled", "0.27: filled", "0.32: filled", "0.75: empty", "0.83: empty", "0.98: empty", "1.14: empty", "1.37: empty", "1.48: empty", "1.71: empty"]}, "nearest_atoms": ["Zn 0.00 -1.04 -0.16", "S 0.00 0.96 -1.39", "S 1.64 -1.65 1.46", "S -1.65 -1.66 1.47", "S 1.74 -1.78 -1.69", "S -1.74 -1.78 -1.69", "Mo -1.57 2.06 -0.12", "Mo 1.58 2.05 -0.12", "Mo 1.64 -3.54 -0.06", "Mo -1.64 -3.54 -0.06", "S -3.07 1.05 1.46", "S 3.08 1.05 1.46", "S -1.54 3.75 1.52", "S 1.54 3.75 1.52", "Mo 3.22 -0.78 -0.09", "Mo -3.22 -0.79 -0.08", "S 0.00 -4.42 -1.57"], "next_states_found": [{"higher_by_eV": {"HSE06": 0.0}, "net_spin_μB": 0, "structure": "One Zn lies 0.12 Å along the normal and 0.25 Å sideways from a site of Mo, with 5 S at 2.36, 2.39, 2.42 (×2) and 2.43 Å and 4 Mo at 3.00 (×2), 3.22 and 3.25 Å. A site of S is empty, and around it Mo–Mo is 3.18 Å, against 3.15 Å in the perfect sheet. The two sites are 2.39 Å apart. Its moments are opposed (a broken-symmetry state), so this isn't a true gap between multiplets."}, {"higher_by_eV": {"HSE06": 0.09}, "net_spin_μB": 0, "structure": "One Zn lies 0.30 Å sideways from a site of Mo, with 5 S at 2.31, 2.36 (×2) and 2.48 (×2) Å and 4 Mo at 2.96 (×2) and 3.28 (×2) Å. A site of S is empty, and around it Mo–Mo is 3.28 Å, against 3.15 Å in the perfect sheet. The two sites are 2.39 Å apart."}]}, {"charge": -1, "method": "HSE06", "net_spin_μB": 1, "structure": "One Zn lies 0.09 Å along the normal and 0.28 Å sideways from a site of Mo, with 5 S at 2.35, 2.38 (×2) and 2.43 (×2) Å and 4 Mo at 2.98 (×2) and 3.25 (×2) Å. A site of S is empty, and around it Mo–Mo is 3.21 Å, against 3.15 Å in the perfect sheet. The two sites are 2.39 Å apart.", "largest_moments_μB": ["Mo 0.37", "Mo 0.35", "Mo -0.27", "Mo 0.24", "Mo 0.23", "Mo -0.19", "S 0.06"], "Bader_charges_e": ["Zn +0.94"], "one_electron_levels_in_the_gap_eV": {"HSE06": ["0.07: up, filled, 85% on S, 8% on Mo, 7% on Zn", "0.21: up, filled, 67% on Mo, 32% on S", "0.51: up, filled, 57% on Mo, 39% on S", "0.62: up, filled, 63% on Mo, 34% on S", "1.73: up, empty, 65% on Mo, 32% on S", "2.11: up, empty, 76% on Mo, 23% on S", "0.18: down, filled, 86% on S, 8% on Mo, 7% on Zn", "0.24: down, filled, 67% on Mo, 32% on S", "0.63: down, filled, 63% on Mo, 35% on S", "1.52: down, empty, 57% on Mo, 39% on S", "1.80: down, empty, 67% on Mo, 30% on S", "2.19: down, empty, 75% on Mo, 25% on S"], "r²SCAN+rVV10 with spin–orbit coupling": ["0.17: filled", "0.25 (×2): filled", "0.29: filled", "0.53: filled", "0.61 (×2): filled", "1.04: empty", "1.22: empty", "1.27: empty", "1.54: empty", "1.60: empty"]}, "charge_correction_eV": 0.76, "nearest_atoms": ["Zn 0.00 -1.05 -0.14", "S 0.00 0.95 -1.37", "S 1.65 -1.65 1.46", "S -1.65 -1.64 1.47", "S 1.74 -1.76 -1.67", "S -1.74 -1.77 -1.68", "Mo 1.61 2.01 -0.11", "Mo -1.60 2.02 -0.12", "Mo -1.66 -3.52 -0.05", "Mo 1.67 -3.52 -0.05", "S 1.55 3.74 1.51", "S -1.55 3.74 1.51", "S -3.10 1.06 1.47", "S 3.11 1.06 1.48", "Mo 3.24 -0.75 -0.09", "Mo -3.24 -0.75 -0.09", "S 0.00 -4.38 -1.56", "S 0.00 -4.34 1.49"], "next_states_found": [{"higher_by_eV": {"HSE06": 0.2}, "net_spin_μB": 3, "structure": "One Zn lies 0.15 Å along the normal and 0.19 Å sideways from a site of Mo, with 5 S at 2.35, 2.39, 2.42 (×2) and 2.44 Å and 4 Mo at 3.05 (×2), 3.23 and 3.25 Å. A site of S is empty, and around it Mo–Mo is 3.21 Å, against 3.15 Å in the perfect sheet. The two sites are 2.39 Å apart."}]}, {"charge": -2, "method": "HSE06", "net_spin_μB": 0, "structure": "One Zn lies 0.13 Å along the normal and 0.34 Å sideways from a site of Mo, with 5 S at 2.38 (×2), 2.40 (×2) and 2.42 Å and 4 Mo at 2.93 (×2) and 3.25 (×2) Å. A site of S is empty, and around it Mo–Mo is 3.16 Å, against 3.15 Å in the perfect sheet. The two sites are 2.39 Å apart.", "largest_moments_μB": ["Mo 0.24", "Mo -0.24", "Mo 0.18", "Mo -0.18", "Mo -0.13", "Mo 0.13"], "Bader_charges_e": ["Zn +0.94"], "one_electron_levels_in_the_gap_eV": {"HSE06": ["0.33 (×2): up, filled, 58% on S, 38% on Mo", "0.80: up, filled, 61% on Mo, 37% on S", "0.93: up, filled, 58% on Mo, 38% on S, 5% on Zn", "1.88: up, empty, 66% on Mo, 31% on S", "0.33 (×2): down, filled, 58% on S, 38% on Mo", "0.80: down, filled, 61% on Mo, 37% on S", "0.93: down, filled, 58% on Mo, 38% on S, 5% on Zn", "1.88: down, empty, 66% on Mo, 31% on S"], "r²SCAN+rVV10 with spin–orbit coupling": ["0.38 (×2): filled", "0.43 (×2): filled", "0.81 (×2): filled", "0.88 (×2): filled", "1.36 (×2): empty", "1.73 (×2): empty"]}, "charge_correction_eV": 3.06, "nearest_atoms": ["Zn 0.00 -1.08 -0.19", "S 0.00 1.01 -1.41", "S 1.63 -1.61 1.45", "S -1.63 -1.61 1.45", "S -1.74 -1.74 -1.70", "S 1.74 -1.74 -1.70", "Mo -1.58 2.07 -0.14", "Mo 1.58 2.07 -0.14", "Mo 1.62 -3.51 -0.05", "Mo -1.62 -3.52 -0.05", "S 3.08 1.08 1.45", "S -3.08 1.08 1.45", "S -1.54 3.78 1.51", "S 1.54 3.78 1.51", "Mo 3.23 -0.75 -0.10", "Mo -3.23 -0.75 -0.10", "S 0.00 -4.39 -1.57", "S 0.00 -4.34 1.50"], "next_states_found": [{"higher_by_eV": {"HSE06": 0.16}, "net_spin_μB": 2, "structure": "One Zn lies 0.19 Å along the normal and 0.22 Å sideways from a site of Mo, with 5 S at 2.39 (×4) and 2.44 Å and 4 Mo at 3.01, 3.04 and 3.23 (×2) Å. A site of S is empty, and around it Mo–Mo is 3.18 Å, against 3.15 Å in the perfect sheet. The two sites are 2.39 Å apart."}]}], "lowest_neutral_shapes_of_the_search": [{"method": "r²SCAN+rVV10, roughly, in the small cell", "above_the_lowest_eV": 0.0, "net_spin_μB": 2, "structure": "One Zn lies 0.09 Å along the normal and 0.31 Å sideways from a site of Mo, with 5 S at 2.34, 2.38 (×2) and 2.42 (×2) Å and 4 Mo at 2.96 (×2), 3.22 and 3.27 Å. A site of S is empty, and around it Mo–Mo is 3.21 Å, against 3.17 Å in the perfect sheet. The two sites are 2.40 Å apart."}, {"method": "r²SCAN+rVV10, roughly, in the small cell", "above_the_lowest_eV": 1.13, "net_spin_μB": 0, "structure": "One S lies 1.40 Å from the sheet's middle plane, in a hollow, with 1 Zn at 2.39 Å and 2 Mo at 2.55 Å. One Zn lies 0.39 Å along the normal and 0.26 Å sideways from a site of Mo, with 5 S at 2.33 (×3), 2.37 and 2.39 Å and 4 Mo at 3.05 (×2) and 3.24 (×2) Å. A site of S is empty, and around it Mo–Mo is 3.29 Å, against 3.17 Å in the perfect sheet. A site of S is empty, and around it Mo–Mo is 3.29 Å, against 3.17 Å in the perfect sheet."}, {"method": "r²SCAN+rVV10, roughly, in the small cell", "above_the_lowest_eV": 1.53, "net_spin_μB": 0, "structure": "One Zn lies 0.06 Å along the normal and 0.64 Å sideways from a site of Mo, with 5 S at 2.26 (×2), 2.31, 2.45 and 2.55 Å and 3 Mo at 2.67, 2.81 and 3.19 Å. A site of S is empty, and around it Mo–Mo is 3.27 Å, against 3.17 Å in the perfect sheet. The two sites are 2.40 Å apart. Of the host's atoms, these have drawn together: S–S from 3.11 to 2.11 Å."}], "run_times": ["r²SCAN+rVV10 single point in our DFT code (48 atoms): 16 s on 4 vCPUs (AMD EPYC).", "r²SCAN+rVV10 rough relaxations of the search, up to eight in turn, in our DFT code, 23 runs (47 atoms): 48 to 1,399 s each on 4 vCPUs (AMD EPYC 9755).", "relaxations with a learned potential, and not DFT (47 atoms): 3 s on one shared H100.", "r²SCAN+rVV10 single point in our DFT code, 7 runs (107 to 108 atoms): 25 to 123 s each on 16 vCPUs (AMD EPYC, AMD EPYC 9755).", "r²SCAN+rVV10 relaxation in our DFT code, 16 runs (107 atoms): 73 to 232 s each on 16 vCPUs (AMD EPYC 9755, Intel Xeon 6975P-C, Intel Xeon Platinum 8488C).", "HSE06 single point in our DFT code (108 atoms): 13 s on one H200.", "HSE06 relaxation in our DFT code, 16 runs (107 atoms): 12 to 33 s each on one H100.", "HSE06 search for a lower electronic state in our DFT code, 6 runs (107 atoms): 29 to 66 s each on one H100.", "r²SCAN+rVV10 search for a lower electronic state in our DFT code, 6 runs (107 atoms): 375 to 1,135 s each on 16 vCPUs (AMD EPYC 9755, Intel Xeon 6975P-C).", "screened hybrid single point in our DFT code (108 atoms): 22 s on one H200.", "screened hybrid single point with a search for a lower electronic state in our DFT code, 5 runs (107 atoms): 70 to 121 s each on one H100.", "rev-vdW-DF2 single point in our DFT code (108 atoms): 21 s on 16 vCPUs (AMD EPYC).", "rev-vdW-DF2 relaxation with a search for a lower electronic state in our DFT code, 5 runs (107 atoms): 81 to 264 s each on 16 vCPUs (AMD EPYC 9755, Intel Xeon 6975P-C).", "r²SCAN+rVV10 spin–orbit single point in our DFT code (108 atoms): 10 s on one H200.", "r²SCAN+rVV10 spin–orbit single point with a search for a lower electronic state in our DFT code, 5 runs (107 atoms): 18 to 37 s each on one H100."]}